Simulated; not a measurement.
{"series": "β-Hydride elimination from NEt2 in MCl2(NEt2), in the gas", "what_changes": "the central atom, M", "about": "These values are gathered from the members' own records, and the series may have further members that aren't given here. A pair of members is compared in the methods that have both. The methods disagree on it if two put it in opposite orders, each by more than any stated margin, and it's otherwise too close to tell if one is within that margin. Signs are counted likewise. A percentage is null where the mean size is within the margin. Agreement between methods doesn't show that they're right.", "quantities": [{"quantity": "the reaction's enthalpy at 298 K, in kJ/mol", "methods_and_checks": ["Single points, in Gaussian bases, on PBE0-D3(BJ) structures, with shared vibrational and spin–orbit terms. CCSD(T) is in a triple-zeta basis, with MP2's correction to quadruple zeta. A member may never have been made. The check that follows covers only the members that are marked as within it. On 16 measured enthalpies of reductive elimination (of H2, CH4, SiH4 or a halogen, mostly from groups 13 and 14), ωB97M-V is off by a mean of 11 kJ/mol (3.7%), and passes the marks that were set beforehand."], "members": [{"member": "BCl2(NEt2)", "ωB97M-V": 213.1, "PBE0-D3(BJ)": 220.1, "r²SCAN-D4": 210.7, "ωB97M(2)": 214.1, "CCSD(T)": 210.7}, {"member": "AlCl2(NEt2)", "ωB97M-V": 161.6, "PBE0-D3(BJ)": 168.6, "r²SCAN-D4": 163.4, "ωB97M(2)": 162.3, "CCSD(T)": 162.3}, {"member": "GaCl2(NEt2)", "ωB97M-V": 107.8, "PBE0-D3(BJ)": 116.8, "r²SCAN-D4": 109.5, "ωB97M(2)": 114.4, "CCSD(T)": 115.9}, {"member": "InCl2(NEt2)", "ωB97M-V": 73.9, "PBE0-D3(BJ)": 82.0, "r²SCAN-D4": 76.6, "ωB97M(2)": 80.6, "CCSD(T)": 80.4}], "agreement": {"margin": 4.0, "all methods": {"on_each_member's_sign": {"agree": 4, "disagree": 0}, "on_each_pair's_order": {"agree": 6, "disagree": 0}}, "PBE0-D3(BJ) against ωB97M-V": {"on_each_member's_sign": {"agree": 4, "disagree": 0}, "on_each_pair's_order": {"agree": 6, "disagree": 0}, "mean_difference": 7.77, "mean_absolute_difference_as_percent_of_the_mean_size": 5.6, "mean_absolute_difference_in_changes_between_members_as_percent_of_their_mean_size": 1.5}, "r²SCAN-D4 against ωB97M-V": {"on_each_member's_sign": {"agree": 4, "disagree": 0}, "on_each_pair's_order": {"agree": 6, "disagree": 0}, "mean_difference": 0.95, "mean_absolute_difference_as_percent_of_the_mean_size": 1.5, "mean_absolute_difference_in_changes_between_members_as_percent_of_their_mean_size": 3.3}, "ωB97M(2) against ωB97M-V": {"on_each_member's_sign": {"agree": 4, "disagree": 0}, "on_each_pair's_order": {"agree": 6, "disagree": 0}, "mean_difference": 3.75, "mean_absolute_difference_as_percent_of_the_mean_size": 2.7, "mean_absolute_difference_in_changes_between_members_as_percent_of_their_mean_size": 5.0}, "CCSD(T) against ωB97M-V": {"on_each_member's_sign": {"agree": 4, "disagree": 0}, "on_each_pair's_order": {"agree": 6, "disagree": 0}, "mean_difference": 3.23, "mean_absolute_difference_as_percent_of_the_mean_size": 3.2, "mean_absolute_difference_in_changes_between_members_as_percent_of_their_mean_size": 7.9}}}, {"quantity": "the saddle point's enthalpy over the separate reactants at 298 K, in kJ/mol", "methods_and_checks": ["Single points, in Gaussian bases, on PBE0-D3(BJ) structures, with shared vibrational and spin–orbit terms. CCSD(T) is in a triple-zeta basis, with MP2's correction to quadruple zeta. A member may never have been made. The check that follows covers only the members that are marked as within it. A check on 9 measured activation energies (of β-hydride elimination from alkyls of B, Al and Ga, and of the decay of SiH4, Si2H6 and GeH4) missed its marks, as only 5 gave a saddle in PBE0. With ωB97M-V added for such saddles, 9 of the same cases give one, and ωB97M-V is off by a mean of 10 kJ/mol (6.3%), and most on Si2H6, whose saddle lies under its products. Its changes between like molecules are 83% off, and too few are clear for a verdict."], "members": [{"member": "BCl2(NEt2)", "ωB97M-V": 243.1, "PBE0-D3(BJ)": 238.9, "r²SCAN-D4": 233.7, "ωB97M(2)": 248.4, "CCSD(T)": 250.3}, {"member": "AlCl2(NEt2)", "note": "In enthalpy the saddle lies below the separate products, so parting those takes more than this barrier.", "ωB97M-V": 139.4, "PBE0-D3(BJ)": 133.1, "r²SCAN-D4": 122.3, "ωB97M(2)": 143.3, "CCSD(T)": 144.1}, {"member": "GaCl2(NEt2)", "ωB97M-V": 158.9, "PBE0-D3(BJ)": 155.7, "r²SCAN-D4": 144.6, "ωB97M(2)": 161.7, "CCSD(T)": 161.3}, {"member": "InCl2(NEt2)", "ωB97M-V": 140.4, "PBE0-D3(BJ)": 139.1, "r²SCAN-D4": 128.7, "ωB97M(2)": 142.5, "CCSD(T)": 143.3}], "agreement": {"margin": 4.0, "all methods": {"on_each_member's_sign": {"agree": 4, "disagree": 0}, "on_each_pair's_order": {"agree": 5, "disagree": 0, "too_close_to_tell": 1}}, "PBE0-D3(BJ) against ωB97M-V": {"on_each_member's_sign": {"agree": 4, "disagree": 0}, "on_each_pair's_order": {"agree": 5, "disagree": 0, "too_close_to_tell": 1}, "mean_difference": -3.75, "mean_absolute_difference_as_percent_of_the_mean_size": 2.2, "mean_absolute_difference_in_changes_between_members_as_percent_of_their_mean_size": 4.9}, "r²SCAN-D4 against ωB97M-V": {"on_each_member's_sign": {"agree": 4, "disagree": 0}, "on_each_pair's_order": {"agree": 5, "disagree": 0, "too_close_to_tell": 1}, "mean_difference": -13.1, "mean_absolute_difference_as_percent_of_the_mean_size": 7.7, "mean_absolute_difference_in_changes_between_members_as_percent_of_their_mean_size": 7.8}, "ωB97M(2) against ωB97M-V": {"on_each_member's_sign": {"agree": 4, "disagree": 0}, "on_each_pair's_order": {"agree": 5, "disagree": 0, "too_close_to_tell": 1}, "mean_difference": 3.52, "mean_absolute_difference_as_percent_of_the_mean_size": 2.1, "mean_absolute_difference_in_changes_between_members_as_percent_of_their_mean_size": 3.2}, "CCSD(T) against ωB97M-V": {"on_each_member's_sign": {"agree": 4, "disagree": 0}, "on_each_pair's_order": {"agree": 5, "disagree": 0, "too_close_to_tell": 1}, "mean_difference": 4.3, "mean_absolute_difference_as_percent_of_the_mean_size": 2.5, "mean_absolute_difference_in_changes_between_members_as_percent_of_their_mean_size": 4.9}}}]}